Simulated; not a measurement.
{"formula": "TlGaTe2", "space_group": "I4/mcm", "property": "sound speeds, the Debye temperature, and rough estimates of the thermal conductivity", "method": {"name": "Christoffel's equation for sound, starting from the crystal as relaxed in vdW-DF-cx", "program": "VASP 6.6.1", "run_in": "vdW-DF-cx", "by_quantity": ["Debye temperature, longitudinal speed of sound, transverse speed of sound: vdW-DF-cx, from the elastic constants"], "in_general": "The elastic constants, from strained cells in the ground state's own method, give the speeds and the Debye temperature. Cahill's model gives the conductivity of a glass, and Slack's formula a rough one for the crystal, with no scattering calculated and the anharmonicity guessed from Poisson's ratio. In our test on 51 measured crystals, with r²SCAN's elastic constants, Slack's was typically off by a factor of 2.6, either way. The ground state's own program gives the stresses. Our own scripts fit the elastic constants to them, and apply the published formulas."}, "structure": {"cell": {"a": 8.355, "c": 6.825}, "sites": [["Tl", "4a", 0, 0, 0.25], ["Ga", "4b", 0, 0.5, 0.25], ["Te", "8h", 0.1741, 0.6741, 0]], "relaxed_in": "vdW-DF-cx", "starting_structure": "a measured one from the Crystallography Open Database"}, "values": {"longitudinal_sound_speed_of_a_polycrystal_in_km/s": 2.67, "shear_sound_speed_of_a_polycrystal_in_km/s": 1.54, "Debye_mean_of_the_sound_speeds_in_km/s": 1.7, "highest_sound_speed_in_any_direction_in_km/s": 3.08, "lowest_sound_speed_in_any_direction_in_km/s": 1.28, "acoustic_impedance_of_a_polycrystal_in_MRayl": 19.7, "Debye_temperature_from_the_elastic_constants_in_K": 163, "least_lattice_thermal_conductivity_at_300_K_by_Cahill's_model_in_W/(m_K)": 0.33, "lattice_thermal_conductivity_at_300_K_by_Slack's_formula_in_W/(m_K)": 2.1}, "notes_on_the_results": {"notes": ["Sound, from the elastic constants by VASP's vdW-DF-cx: in a polycrystal 2.67 km/s lengthwise and 1.54 in shear, from a bulk modulus of 29.5 GPa, a shear modulus of 17.5 GPa and a density of 7.38 g/cm³. Its acoustic impedance is 19.7 MRayl.", "The three waves' speeds in km/s are 2.45, 1.64 and 1.46 along a; 3.08, 1.64 and 1.64 along c. Over all directions they range from 1.28 to 3.08.", "Debye temperature: 163 K, from a mean speed of 1.70 km/s, which is over the single crystal's directions and weights the slowest waves most.", "Cahill's model gives 0.33 W/(m K) at 300 K for the conductivity that its lattice would have as a glass, which is roughly the least that it could have.", "Slack's formula gives 2.1 W/(m K) at 300 K, for 8 atoms in the primitive cell and a Grüneisen parameter of 1.51, which is only guessed from Poisson's ratio, 0.25. No scattering of phonons was calculated."]}, "run_times": {"this_calculation": ["The learned potential PET-OMat, finite-difference Hessian to precondition DFT's relaxation, 4 runs (8 atoms): 11 to 12 s each on 4 vCPUs (AMD EPYC), summing to 47 s.", "VASP, vdW-DF-cx relaxation in a fixed cell for the elastic constants, 4 runs (8 atoms, 10×10×10 k-mesh, 3 steps): 9.1 to 12 min each on 16 vCPUs (AMD EPYC), summing to 42 min.", "Together these used 11 vCPU-hours."]}}